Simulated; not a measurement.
{"formula": "Tl3AsS4", "space_group": "Pnma", "property": "band gap under pressure", "method": {"name": "r²SCAN+rVV10, from cells of slightly less and more volume with the shape and atoms relaxed, at 0 K", "program": "dft", "known_error": "In our tests of r²SCAN on nine mostly stiff crystals without moments, the gap's dE/d ln V was on average 1.0 eV from the measured one and its dE/dP 7 meV per GPa, though a soft crystal's error per GPa can be many times that."}, "notes": ["The slopes leave out spin–orbit coupling, which can change them.", "The remaining notes are on the crystal's structure and ground state.", "The gap in r²SCAN+rVV10 is typically 20 to 30% too narrow, by our tests."], "values": {"gap_slope_with_pressure_meV_per_GPa": -187, "gap_slope_with_log_volume_eV": 4.26, "least_direct_gap_slope_with_log_volume_eV": 4.1, "hydrostatic_bulk_modulus_GPa": 22.8}, "structure": {"cell": {"a": 8.889, "b": 10.781, "c": 9.083}, "sites": [["Tl", "4c", 0.1121, 0.25, 0.1098], ["Tl", "8d", 0.0633, 0.5485, 0.3045], ["As", "4c", 0.2187, 0.25, 0.5271], ["S", "4c", 0.1936, 0.25, 0.7674], ["S", "4c", 0.494, 0.25, 0.0674], ["S", "8d", 0.1565, 0.5854, 0.9644]], "relaxed_in": "r²SCAN+rVV10", "starting_structure": "a measured one from the Crystallography Open Database"}, "ground_state": {"method": "r²SCAN+rVV10", "program": "dft", "energy_above_hull_meV_per_atom": 0, "band_gap_eV": 1.69, "band_gap_with_spin_orbit_eV": 1.6, "magnetic_order": "none"}, "notes_on_the_results": {"notes": ["With 2% less and more volume (steps of 0.02 in ln V), and the shape and atoms relaxed, the pressure changes by +0.48 and −0.43 GPa, which is a bulk modulus of 22.8 GPa. Each 1% of volume changes a by 0.35%, b by 0.36% and c by 0.28%.", "The r²SCAN+rVV10 gap changes by −86 meV when squeezed and by +84 meV when stretched, so dE/d ln V is 4.26 eV and dE/dP is −187.1 meV per GPa.", "The least direct gap changes by −83 meV when squeezed and by +81 meV when stretched, so its dE/d ln V is 4.10 eV and its dE/dP is −180.3 meV per GPa."]}, "run_times": {"this_property": ["r²SCAN+rVV10 relaxation in a fixed cell, 8 runs (32 atoms, 54 k-points): from 16 s (1 step) to 88 s (5 steps) on 16 vCPUs, summing to 6.6 min.", "r²SCAN+rVV10 single point with band energies, 3 runs (32 atoms, 3×3×3 k-mesh, bands at 23 k-points): 13 to 21 s each on 16 vCPUs, summing to 54 s.", "Together these used 2.0 vCPU-hours."]}}